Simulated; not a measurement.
{"formula": "K2SrNpF8", "space_group": "Pmmm", "property": "magnetic ordering temperature, exchange couplings and magnons", "method": {"name": "r²SCAN+U (U = 1 eV on Np) fit to collinear orders' energies, with a classical Monte Carlo", "program": "The DFT code and UppASD 6.0.2", "known_error": "Our tests had too few crystals with such spins to give its error."}, "notes": ["These values belong to the calculated collinear order, which may well not be the real one, and another order would have others.", "The couplings are from the energies of collinear orders, with the relaxed crystal held. 14 runs were made, in cells of up to 24 atoms. The k-meshes have 24 to 27 points.", "The Curie–Weiss temperature is much rougher than an ordering temperature, and can have the wrong sign where couplings compete.", "With the same couplings, quantum spins S would have mean-field and Curie–Weiss temperatures (S + 1)/S times as large as these classical ones.", "With a U the couplings and magnons may still be too strong. Classical spins order too low, which can hide that in the temperature.", "The remaining notes are on the crystal's structure and ground state.", "The ground state's moments on neptunium are the spins alone, without the orbital moments that spin–orbit coupling brings. The real moments on neptunium, and their order, may be quite different, or they may vanish.", "r²SCAN+U can choose the wrong magnetic order, or give one to a crystal that really has none."], "caution": "Some of these results are doubtful; see the notes after them.", "values": {"curie_temperature_K": null}, "structure": {"cell": {"a": 4.006, "b": 6.177, "c": 8.135}, "sites": [["K", "2q", 0, 0, 0.2413], ["Sr", "1f", 0.5, 0.5, 0], ["Np", "1h", 0.5, 0.5, 0.5], ["F", "2m", 0, 0.2713, 0], ["F", "2n", 0, 0.299, 0.5], ["F", "4v", 0.5, 0.2863, 0.2819]], "relaxed_in": "r²SCAN+U (U = 1 eV on Np)", "starting_structure": "a calculated one from the Alexandria database"}, "ground_state": {"method": "r²SCAN+U", "program": "dft", "energy_above_hull_meV_per_atom": 32, "magnetic_order": "ferromagnetic", "kind_of_order_is_decided_in_this_method": false}, "notes_on_the_results": {"notes": ["Because of the f moments of Np, none of the figures below is given as a value.", "They are fitted to E = −Σ J e·e over pairs of unit vectors, so a positive J favours parallel spins. There are 4 couplings, out to 8.1 Å, which take in those of longer bonds. The fit has no separate term for one bond within that reach, at 8.01 Å, so its coupling is either missing or taken in by others. The fit misses the energies by 0.00 meV per spin, where those energies span 0.74 meV per spin. The spins are Np 3.0 μB, by the orders' net moments. Spin–orbit coupling is left out, and the functional describes the f moments of Np badly, so what follows may be far from the truth.", "The chief couplings in meV, each with the first atom's number of such neighbours: Np–Np +0.37 (2 at 4.01 Å), 0.00 (2 at 6.18 Å), 0.00 (4 at 7.36 Å), 0.00 (2 at 8.13 Å).", "All of one atom's couplings add up to: Np +0.73 meV.", "Cooled in UppASD, the model ends in another collinear order, under 0.01 meV per spin below this order. That gain is 0.7% of the cooled state's energy. In that state the Np–Np pairs at 6.18 Å that are parallel in this order have a mean cosine of −1.00, and the Np–Np pairs at 7.36 Å that are parallel in this order have a mean cosine of −1.00.", "In a classical Monte Carlo (UppASD) the cooled state orders at 0.27 K, against 2.9 K in mean field. That state isn't the collinear order that was calculated. Its couplings of over a twentieth of the strongest join the spins only into chains. The Monte Carlo's figure then rests on what little holds the order together, and on the shape of the sample that was simulated, so it isn't given as a value. Whether and where the real crystal orders would also depend on quantum fluctuations and on the anisotropy, which is left out. The Curie–Weiss temperature is +2.8 K for these classical spins.", "The remaining notes are on the crystal's structure and ground state.", "The magnetic order is undecided, since the lowest states are too close to rank with confidence."]}, "run_times": {"this_property": ["r²SCAN+U single point, 14 runs (24 atoms, spin-polarised): from 42 s (3×3×3 k-mesh) to 1.9 min (24 k-points) on 4 vCPUs (Intel Xeon), summing to 16 min.", "UppASD, classical Heisenberg Monte Carlo temperature scan with the model's ground state (1 spin and 5 couplings per cell, supercells of some thousands of spins): 35 s on 16 vCPUs (AMD EPYC).", "Together these used 75 vCPU-minutes."]}}